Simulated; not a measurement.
{"material": "amorphous Al₆₁Ti₂₉La₁₀ oxide", "family": "amorphous high-κ oxides", "design": {"base": "Al", "second": "La", "second_percent": 10, "third": "Ti", "third_percent": 29, "fourth": null, "fourth_percent": 0, "nitrogen": 0}, "nominal_atomic_percent": {"Al": 23.06, "La": 3.78, "O": 62.19, "Ti": 10.96}, "method": "One cell of this glass, which learned potentials quenched from the melt and DFT then relaxed. One cell's values scatter about the glass's. Springs kept the hot anions from pairing. So fast a quench leaves more disorder than a real glass has, and the composition may really crystallise or unmix. VASP then calculated the cells in r²SCAN+rVV10 at one k-point, without spin. A cell counts as relaxed if no force is over 0.15 eV/Å. A learned potential proposes how the ions follow a strain or a field, and directions in which it slides are pinned. That can leave one cell's modulus a fifth too high. The moduli are Voigt's averages, an upper bound. Neighbours are counted within 1.32 times the cation's usual distance to its three nearest anions, and their means are over the cations. The mean bond length averages each kind of bond's median. The formation energy is from the elements' crystals and molecules, whose runs had their own cutoff and k-meshes, with no correction. The electrons' responses are plain r²SCAN's. The spectrum is of independent electrons on a finer mesh, with the empty bands raised by HSE06's shift. Tauc's line is fitted where α is 30,000 to 200,000 per cm, and no gap is given where it ends well below the cells' lowest transitions. The index is at 633 nm, from ε∞ in a finite field, with that spectrum's dispersion.", "check_against_measurements": {"summary": "Against measurements on dense films and bulk glasses of oxides and oxynitrides, this method's mean error, and its root-mean-square error in a change, were: density 1% low and 5% (45 cases); Young's modulus 18% low and 21% (29 cases); index 1% high and 3% (34 cases); dielectric constant κ 3% low and 37% (76 cases); Tauc gap 13% low and 23% (31 cases, and 1 with no value). Over amorphous materials of all sorts, they were 1% high and 2% for 50 bond lengths, and 1% high and 13% for 53 coordination numbers. No formation energy or thermal conductivity was compared.", "properties": {"density": {"bar": "met", "least_change_taken_as_resolved": "12%"}, "Young's modulus": {"bar": "missed, with an error in a change of 21% (23% among films), against a bar of 11% and 64% for predicting no change", "least_change_taken_as_resolved": "26%"}, "refractive index": {"bar": "missed, with an error in a change of 4.1% among films, against a bar of 3.5% and 19% for predicting no change", "least_change_taken_as_resolved": "7%"}, "dielectric constant κ": {"bar": "missed, with an error in a change of 37% (45% among films), against a bar of 15% and 90% for predicting no change", "least_change_taken_as_resolved": "57%"}, "Tauc gap": {"bar": "missed, with an error in a change of 23%, against a bar of 9% and 39% for predicting no change", "least_change_taken_as_resolved": "26%"}, "mean bond length": {"bar": "missed, with an error in a change of 2.7% among films, against a bar of 2% and 22% for predicting no change", "least_change_taken_as_resolved": "4%"}, "mean coordination number": {"bar": "missed, with an error in a change of 13% (15% among films), against a bar of 10% and 69% for predicting no change", "least_change_taken_as_resolved": "17%"}}}, "atoms_in_the_cell": {"Al": 24, "La": 4, "O": 64, "Ti": 11}, "density_g_per_cm3": 3.952, "youngs_modulus_gpa": 135.43, "mean_coordination": 5.205, "mean_bond_length_angstrom": 1.952, "formation_energy_ev_per_atom": -3.318, "static_dielectric_constant": 17.742, "refractive_index": 1.974, "tauc_gap_ev": 4.279, "bulk_modulus_gpa": 117.008, "shear_modulus_gpa": 51.806, "electronic_dielectric_constant": 3.76, "hse06_gap_between_levels_at_gamma_ev": 4.32, "failures": [], "structure_from_the_learned_potential": {"cubic_cell_side_angstrom": 10.487, "positions_angstrom": {"Al": [[5.011, 9.818, 3.106], [7.915, 3.102, 0.651], [2.415, 8.065, 4.031], [6.25, 9.887, 7.964], [9.882, 1.268, 2.747], [9.828, 9.187, 3.662], [2.092, 9.311, 7.31], [5.444, 0.977, 5.511], [0.345, 0.842, 7.967], [7.224, 1.407, 2.901], [2.906, 6.292, 1.43], [2.271, 0.219, 2.48], [8.864, 3.919, 3.713], [7.239, 7.316, 2.913], [6.512, 5.2, 4.966], [3.574, 5.575, 4.239], [3.613, 10.23, 0.022], [3.534, 1.117, 8.121], [2.753, 6.856, 6.477], [0.35, 5.519, 5.388], [5.208, 1.71, 0.826], [3.801, 7.603, 9.329], [5.782, 4.611, 2.025], [8.586, 0.225, 6.011]], "La": [[7.693, 3.069, 7.302], [0.998, 3.284, 0.623], [1.416, 2.072, 5.241], [0.524, 8.728, 10.137]], "O": [[10.172, 6.827, 6.281], [3.102, 2.726, 7.383], [6.946, 1.385, 1.128], [9.471, 9.334, 5.362], [7.904, 9.773, 7.343], [0.926, 2.435, 8.737], [3.011, 5.187, 7.171], [10.142, 2.703, 3.685], [3.346, 6.86, 3.034], [2.329, 8.551, 5.734], [5.963, 5.326, 6.672], [9.755, 1.4, 6.664], [0.613, 4.108, 6.425], [9.939, 6.869, 0.738], [4.521, 0.214, 1.55], [0.82, 8.01, 3.182], [7.542, 7.333, 6.912], [4.181, 1.414, 9.868], [6.266, 3.87, 0.376], [3.239, 9.477, 3.31], [7.013, 7.366, 9.917], [4.389, 5.392, 1.136], [9.998, 0.309, 9.435], [5.2, 4.791, 3.8], [2.915, 10.002, 8.839], [2.978, 3.9, 4.524], [7.235, 1.262, 5.714], [2.425, 1.971, 2.767], [4.856, 6.144, 9.054], [9.956, 5.328, 3.822], [0.515, 5.036, 9.17], [2.606, 7.676, 8.014], [1.391, 5.423, 1.835], [0.349, 9.319, 7.719], [9.496, 7.409, 8.807], [6.76, 6.924, 4.564], [7.137, 5.735, 2.246], [2.562, 7.362, 0.123], [8.543, 0.321, 3.356], [7.943, 4.228, 5.152], [4.259, 6.829, 5.464], [5.508, 9.427, 4.963], [8.06, 2.301, 9.475], [2.898, 4.087, 9.776], [9.239, 4.329, 0.564], [5.712, 1.0, 3.633], [7.985, 5.166, 8.631], [5.08, 0.58, 7.281], [1.925, 0.609, 7.016], [6.195, 8.647, 2.282], [8.429, 9.453, 0.683], [1.996, 10.333, 0.804], [6.695, 10.298, 9.603], [3.665, 1.231, 4.908], [8.904, 7.838, 2.988], [4.816, 2.941, 2.055], [5.396, 3.53, 8.414], [0.583, 0.062, 3.223], [4.722, 8.79, 10.286], [7.693, 3.136, 2.643], [1.928, 6.202, 4.974], [9.543, 1.733, 1.111], [5.319, 2.912, 5.655], [5.415, 8.316, 7.653]], "Ti": [[10.424, 6.544, 2.438], [9.435, 5.717, 9.752], [4.654, 4.522, 9.908], [9.356, 8.147, 7.1], [5.763, 7.876, 5.835], [1.661, 4.003, 8.039], [6.63, 8.831, 0.338], [6.719, 6.462, 8.255], [8.443, 0.589, 10.267], [4.057, 2.616, 3.747], [4.486, 3.946, 6.912]]}}, "structure_relaxed_by_dft": {"cubic_cell_side_angstrom": 10.498, "positions_angstrom": {"Al": [[5.01, 9.829, 3.106], [7.921, 3.111, 0.664], [2.4, 8.062, 4.028], [6.258, 9.896, 7.979], [9.899, 1.271, 2.745], [9.809, 9.211, 3.654], [2.096, 9.313, 7.311], [5.451, 0.987, 5.521], [0.352, 0.848, 7.992], [7.226, 1.411, 2.912], [2.9, 6.3, 1.431], [2.258, 0.189, 2.484], [8.882, 3.906, 3.743], [7.231, 7.327, 2.921], [6.518, 5.206, 4.991], [3.588, 5.583, 4.232], [3.628, 10.224, 0.023], [3.532, 1.108, 8.132], [2.762, 6.859, 6.475], [0.359, 5.528, 5.38], [5.218, 1.706, 0.815], [3.812, 7.613, 9.329], [5.781, 4.626, 2.029], [8.6, 0.227, 6.047]], "La": [[7.675, 3.069, 7.318], [0.963, 3.334, 0.599], [1.428, 2.087, 5.263], [0.536, 8.727, 10.136]], "O": [[10.189, 6.843, 6.259], [3.114, 2.731, 7.401], [6.958, 1.401, 1.133], [9.46, 9.348, 5.362], [7.919, 9.785, 7.375], [0.942, 2.435, 8.752], [3.019, 5.191, 7.168], [10.152, 2.687, 3.712], [3.35, 6.872, 3.028], [2.336, 8.556, 5.733], [5.974, 5.332, 6.695], [9.767, 1.403, 6.691], [0.64, 4.122, 6.424], [9.936, 6.889, 0.726], [4.54, 0.208, 1.544], [0.802, 8.017, 3.176], [7.552, 7.342, 6.912], [4.174, 1.412, 9.88], [6.275, 3.883, 0.383], [3.241, 9.479, 3.323], [7.046, 7.397, 9.907], [4.363, 5.362, 1.148], [10.02, 0.313, 9.464], [5.22, 4.808, 3.807], [2.932, 9.991, 8.848], [2.993, 3.902, 4.499], [7.244, 1.247, 5.714], [2.43, 1.938, 2.78], [4.869, 6.154, 9.074], [9.971, 5.318, 3.819], [0.498, 5.038, 9.174], [2.616, 7.676, 8.013], [1.377, 5.449, 1.828], [0.35, 9.335, 7.726], [9.514, 7.4, 8.793], [6.762, 6.927, 4.572], [7.12, 5.769, 2.213], [2.577, 7.362, 0.111], [8.55, 0.315, 3.327], [7.957, 4.243, 5.172], [4.275, 6.821, 5.473], [5.51, 9.445, 4.97], [8.074, 2.306, 9.495], [2.894, 4.109, 9.768], [9.241, 4.344, 0.572], [5.705, 1.007, 3.638], [7.976, 5.167, 8.654], [5.09, 0.583, 7.294], [1.938, 0.613, 7.041], [6.199, 8.665, 2.295], [8.436, 9.467, 0.688], [2.016, 10.282, 0.813], [6.7, 10.316, 9.621], [3.677, 1.237, 4.932], [8.897, 7.845, 2.993], [4.829, 2.936, 2.052], [5.397, 3.536, 8.439], [0.575, 0.05, 3.214], [4.742, 8.792, 10.289], [7.707, 3.141, 2.66], [1.938, 6.211, 4.967], [9.559, 1.753, 1.114], [5.345, 2.926, 5.683], [5.424, 8.324, 7.656]], "Ti": [[10.399, 6.557, 2.434], [9.429, 5.738, 9.757], [4.659, 4.526, 9.922], [9.364, 8.153, 7.095], [5.768, 7.892, 5.835], [1.677, 4.017, 8.052], [6.645, 8.846, 0.339], [6.724, 6.473, 8.262], [8.458, 0.597, 10.284], [4.041, 2.592, 3.72], [4.491, 3.945, 6.926]]}}, "run_times": ["melt and quench on the learned potential PET-MAD-S 1.6 (with VASP's single points, to correct its pressure), 6 runs (98 to 103 atoms): 4,342 to 10,745 s each on 4 vCPUs (AMD EPYC, Intel Xeon).", "r²SCAN+rVV10 relaxation in VASP, 6 runs (98 to 103 atoms): 413 to 1,506 s each on 16 vCPUs (AMD EPYC, Intel Xeon).", "r²SCAN response to a field in VASP, 4 runs (98 to 103 atoms): 2,186 to 3,036 s each on 16 vCPUs (AMD EPYC).", "r²SCAN+rVV10 force constants in VASP, 4 runs (98 to 103 atoms): 530 to 1,063 s each on 16 vCPUs (AMD EPYC, Intel Xeon).", "r²SCAN+rVV10 elastic constants in VASP, 6 runs (98 to 103 atoms): 768 to 1,356 s each on 16 vCPUs (AMD EPYC, Intel Xeon).", "HSE06 levels in VASP, 4 runs (98 to 103 atoms): 171 to 311 s each on 16 vCPUs (AMD EPYC, Intel Xeon).", "r²SCAN optical spectrum in VASP, 4 runs (98 to 103 atoms): 472 to 875 s each on 16 vCPUs (AMD EPYC)."]}